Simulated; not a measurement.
{"formula": "C8H16N6NiO4", "space_group": "P2_1/c", "property": "relaxed structure and formation energy", "method": {"name": "r²SCAN+rVV10", "program": "dft", "known_error": "On molecular and organic crystals with hydrogen in our tests, none with a Hubbard U, it put 14 formation energies 0.1 eV per atom below their measured enthalpies, and made volumes 5% too small, on average. Its competing phases and elements may have used any of our builds. Put on one zero, their energies agreed within 0.13 meV per atom in nine of ten, but about one magnetic run in fifty ended in another state."}, "notes": ["The hull is built from a list of measured and predicted phases of these elements, in the same method. Most of those were relaxed by a learned potential and then loosely by DFT, which in a few left the potential's cell as it was.", "In our tests the cohesive energies of 22 transition metals missed by 0.4 eV per atom on average, and a compound carries its elements' errors in proportion.", "The formation energy leaves out zero-point energy, which matters with so much hydrogen, and in our tests those of compounds rich in N–H bonds lay 0.06 to 0.19 eV per atom below their measured enthalpies.", "The cohesive energy is relative to free atoms, and not to free molecules.", "An organic compound can lie far above the hull and still keep, since its bonds change only over high barriers.", "The groups are judged by their atoms' distances, and leave out bonds to metals.", "A label such as C1 counts that element's sites, in the structure's order.", "The formation energy is relative to ferromagnetic fcc Ni, graphite, O₂ molecules, N₂ molecules and H₂ molecules.", "Our list of phases has no other structure of this formula, so none was compared.", "In a crystal of molecules, the gap in r²SCAN+rVV10 was typically 35 to 45% narrower than by G₀W₀ in our tests."], "structure": {"cell": {"a": 9.629, "b": 5.939, "c": 13.593, "beta": 130.28}, "sites": [["Ni", "2a", 0, 0, 0], ["C", "4e", 0.1495, 0.1369, 0.6775], ["C", "4e", 0.2382, 0.1429, 0.5573], ["C", "4e", 0.2709, 0.6705, 0.3236], ["C", "4e", 0.4663, 0.6247, 0.1223], ["O", "4e", 0.1588, 0.0285, 0.7696], ["O", "4e", 0.3441, 0.0506, 0.5353], ["N", "4e", 0.0533, 0.1776, 0.1325], ["N", "4e", 0.144, 0.1804, 0.987], ["N", "4e", 0.242, 0.0454, 0.6467], ["H", "4e", 0.0072, 0.1347, 0.1792], ["H", "4e", 0.1624, 0.1437, 0.9231], ["H", "4e", 0.2284, 0.7115, 0.7473], ["H", "4e", 0.2498, 0.7429, 0.3864], ["H", "4e", 0.4137, 0.6265, 0.3785], ["H", "4e", 0.3904, 0.7277, 0.6124], ["H", "4e", 0.4524, 0.1633, 0.4053], ["H", "4e", 0.4469, 0.0649, 0.2784]], "relaxed_in": "r²SCAN+rVV10", "before_relaxation": {"source": "a measured one from the Crystallography Open Database", "space_group": "P2_1/c", "cell": {"a": 9.9, "b": 5.75, "c": 13.806, "beta": 127.06}, "sites": [["Ni", "2a", 0, 0, 0], ["C", "4e", 0.1525, 0.1417, 0.6795], ["C", "4e", 0.24, 0.1449, 0.5595], ["C", "4e", 0.27, 0.6669, 0.3243], ["C", "4e", 0.4607, 0.6258, 0.1195], ["O", "4e", 0.1618, 0.0345, 0.7717], ["O", "4e", 0.3461, 0.0535, 0.5378], ["N", "4e", 0.0535, 0.1767, 0.1323], ["N", "4e", 0.1452, 0.1841, 0.9888], ["N", "4e", 0.2478, 0.0498, 0.6511], ["H", "4e", 0.019, 0.153, 0.17], ["H", "4e", 0.165, 0.164, 0.943], ["H", "4e", 0.2372, 0.7224, 0.7616], ["H", "4e", 0.2597, 0.7363, 0.3828], ["H", "4e", 0.3854, 0.6209, 0.3636], ["H", "4e", 0.3969, 0.743, 0.6148], ["H", "4e", 0.4686, 0.1732, 0.4029], ["H", "4e", 0.4701, 0.0668, 0.299]]}}, "values": {"formation_energy_eV_per_atom": -0.331, "energy_above_hull_meV_per_atom": 186, "cohesive_energy_eV_per_atom": 4.45, "band_gap_eV": 2.35, "gap_is_direct": true, "least_direct_gap_eV": 2.35, "density_g_per_cm3": 1.79, "volume_Å3_per_atom": 8.47, "magnetic_order": "none", "covalent_groups_of_non_metals_per_formula_unit": {"C4H8N3O2": 2}, "dimensions_of_bonding": 0, "is_polar": false, "nearest_neighbours_Å": {"N–H": 1.01, "C–H": 1.09, "C–N": 1.31, "C–O": 1.35, "Ni–N": 1.85}, "neighbours": {"Ni": "4 N at 1.85 Å [NiN₄ square]", "C1 and C2": "2 N at 1.31 to 1.33 Å and 1 O at 1.35 to 1.36 Å", "C3 and C4": "3 H at 1.09 Å and 1 O at 1.44 Å", "O1 and O2": "2 C at 1.35 to 1.44 Å (116° apart)", "N1 and N2": "1 H at 1.01 to 1.02 Å, 1 C at 1.31 Å and 1 Ni at 1.85 Å (C–N–Ni 127°)", "N3": "2 C at 1.32 and 1.33 Å (119° apart)", "H1": "1 N at 1.01 Å, facing 1 O at 2.33 Å (N–H···O 163°)", "H2": "1 N at 1.02 Å, facing 1 O at 2.17 Å (N–H···O 170°)", "H3, H4, H5, H6, H7 and H8": "1 C at 1.09 Å"}, "lowest_mixture_of_other_formulas": [{"formula": "NH4CH2O2N", "space_group": "Ibam", "share_of_atoms": 0.629, "formation_energy_eV_per_atom": -0.731, "structure_is_from": "the Materials Project"}, {"formula": "C", "share_of_atoms": 0.157}, {"formula": "NH3", "space_group": "P2_13", "share_of_atoms": 0.114, "formation_energy_eV_per_atom": -0.365, "structure_is_from": "the Materials Project"}, {"formula": "C3H6N6", "space_group": "P2_1/c", "share_of_atoms": 0.071, "formation_energy_eV_per_atom": -0.23}, {"formula": "Ni", "share_of_atoms": 0.029}], "energy_above_that_mixture_meV_per_atom": 186}, "measured": ["Measured at 100 K: a = 9.900 Å, b = 5.750 Å, c = 13.806 Å and β = 127.06° (Andrusenko et al., New J. Chem., 2017; COD 7055868). The relaxed volume is 5.4% smaller. In the measured cell, the relaxed fractional coordinates put every atom but H within 0.06 Å of its measured place, and every H within 0.29 Å. A measured place of H is often rough, above all where it was found with X-rays, which hardly see H and put it too near the atom that it is bonded to."], "notes_on_the_results": {"notes": ["DFT reaches this structure both by itself and after a learned potential has taken the relaxation's first steps. No distortion of lower symmetry was looked for, except any that an order of spins or orbitals brings, so the crystal may be unstable against one.", "Its volume ends 5% smaller than in the measured structure from which it began. The calculation leaves out thermal and zero-point expansion.", "The strongest bonds, judged by their lengths, form separate NiC₈O₄N₆H₁₆ groups, and the shortest contact between those is H–H at 2.12 Å. Between atoms other than H it is C–C at 3.17 Å.", "No moments survive from a start with parallel spins.", "The band gap is direct, at the zone-boundary point k = (0.5, 0, 0). The conduction bands are as low at a point near k = (0.5, 0.23, 0), to within 0.01 eV. Here k is in the reciprocal axes of the conventional cell."]}, "run_times": {"relaxation_and_ground_state": ["The learned potential PET-OMat, first guess at the structure, which DFT may not use (70 atoms): 50 s on 4 vCPUs (AMD EPYC).", "r²SCAN+rVV10 single point, 2 runs (70 atoms, 18 k-points, spin-polarised): 12 to 23 s each on 16 vCPUs.", "r²SCAN+rVV10 relaxation, 5 runs (70 atoms): from 7 s (18 k-points, 2 steps) to 24 s (18 k-points, 14 steps) on 16 vCPUs (AMD EPYC), summing to 76 s.", "r²SCAN+rVV10 single point with band energies, 2 runs (70 atoms, 18 k-points): 20 s (bands at 68 k-points) and 20 s (bands at 39 k-points) on 16 vCPUs.", "Together these used 44 vCPU-minutes."]}}